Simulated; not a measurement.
{"formula": "TiB", "space_group": "Pnma", "property": "relaxed structure and ground state", "method": {"name": "vdW-DF3-opt2", "program": "VASP 6.6.1", "in_general": "The crystal is relaxed with density functional theory in VASP, a plane-wave PAW code, using vdW-DF3-opt2, a nonlocal van der Waals functional, with spin. DFT starts from a learned potential's guess (PET-MAD or PET-OMat) where that lies near the starting structure, and from the starting structure too where the guess goes far. A few collinear magnetic orders are tried wherever a moment survives, and the relaxation keeps the starting symmetry unless such an order lowers it. All this is at 0 K, for perfectly ordered crystals, without zero-point energy, spin–orbit coupling or a Hubbard U. VASP gives the energies, forces and stresses, and our own optimiser moves the atoms and the cell, with the stress corrected for the finite cutoff."}, "structure": {"cell": {"a": 6.083, "b": 3.041, "c": 4.54}, "sites": [["Ti", "4c", 0.1771, 0.25, 0.1215], ["B", "4c", 0.0304, 0.25, 0.5998]], "relaxed_in": "vdW-DF3-opt2", "starting_structure": "a measured one from the Crystallography Open Database", "before_relaxation": {"space_group": "Pnma", "cell": {"a": 6.12, "b": 3.06, "c": 4.56}, "sites": [["Ti", "4c", 0.177, 0.25, 0.123], ["B", "4c", 0.029, 0.25, 0.603]]}}, "values": {"volume_Å3_per_atom": 10.5, "density_g_per_cm3": 4.64, "formation_energy_eV_per_atom": -0.857, "band_gap_eV": 0.0, "magnetic_order": "none"}, "measured": ["Measured at an unlisted temperature: a = 6.120 Å, b = 3.060 Å and c = 4.560 Å (Wyckoff, Crystal Structures, volume 1, 1963; COD 9008946). The relaxed volume is 1.6% smaller. In the measured cell, the relaxed fractional coordinates put every atom within 0.02 Å of its measured place."], "notes_on_the_results": {"notes": ["Relaxed TiB: space group Pnma, 8 atoms in the primitive cell, 10.50 Å³ per atom, 4.64 g/cm³", "Neighbours: Ti has 7 B at 2.34 to 2.53 Å and 10 Ti at 2.86 to 3.26 Å. B has 2 B at 1.81 Å (114° apart) and 7 Ti at 2.34 to 2.53 Å.", "Formation energy: −0.857 eV per atom, from ω-Ti (space group P6/mmm; vdW-DF3-opt2 puts this form 12 meV per atom lower than hcp Ti) and α-rhombohedral B (space group R-3m).", "Magnetism: no moments. No lower state came from starting with parallel spins.", "Band gap (vdW-DF3-opt2): none, so it is a metal. The density of states at the Fermi level, averaged over about 0.1 eV, is 0.49 per eV per atom."]}, "run_times": {"this_calculation": ["VASP, vdW-DF3-opt2 single point, 4 runs (8 atoms): from 17 s (48 k-points, spin-polarised, light settings) to 66 s (540 k-points) on 16 vCPUs (AMD EPYC), summing to 2.4 min.", "The learned potential PET-OMat, finite-difference Hessian to precondition DFT's relaxation, 2 runs (8 atoms): 9 to 10 s each on 4 vCPUs (Intel Xeon).", "VASP, vdW-DF3-opt2 relaxation, 2 runs (8 atoms, 3 steps): 82 s (540 k-points) and 2.0 min (240 k-points) on 16 vCPUs (AMD EPYC).", "VASP, vdW-DF3-opt2 single point with band energies (8 atoms, 540 k-points, bands at 212 k-points): 53 s on 16 vCPUs (AMD EPYC).", "Together these used 1.8 vCPU-hours."]}}